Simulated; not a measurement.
{"formula": "Zr3O2", "space_group": "R-3c", "property": "electric field gradients and quadrupole couplings", "method": {"name": "r²SCAN", "program": "dft", "known_error": "In our tests on 74 crystals, 83 quadrupole couplings of various elements lay typically 10% from the measured ones, and within 25% four times in five, though small ones can be far off."}, "notes": ["The gradients are for atoms at rest. Vzz is the tensor's principal value of largest size. A coupling is the size of eQVzz/h, for the isotope's tabulated quadrupole moment Q (Stone, IAEA, INDC(NDS)-0833, 2021)."], "caution": "Some of these results are doubtful; see the notes after them.", "structure": {"cell": {"a": 5.603, "c": 15.866}, "sites": [["Zr", "18e", 0.3312, 0, 0.25], ["O", "12c", 0, 0, 0.1627]], "relaxed_in": "r²SCAN", "starting_structure": "a calculated one from the Alexandria database"}, "values": {"sites": {"Zr": {"Vzz_1e21_V_per_m2": 5.01, "asymmetry": 0.11, "isotope": "91Zr", "quadrupole_coupling_size_MHz": 21.3, "highest_NQR_line_MHz": 6.38}, "O": {"Vzz_1e21_V_per_m2": -1.42, "asymmetry": 0.0, "Vzz_axis": "along c", "isotope": "17O", "quadrupole_coupling_size_MHz": 0.877, "highest_NQR_line_MHz": 0.263}}}, "ground_state": {"method": "r²SCAN", "program": "dft", "energy_above_hull_meV_per_atom": 64, "magnetic_order": "none"}, "notes_on_the_results": {"notes": ["By Löwdin's projections, O's p orbital along the axis of Vzz holds 1.66 electrons, and the two across it 1.63 each on average. These counts move charge from anions to cations, so they compare only between sites with like neighbours, and to about 0.03 electron. In our tests an imbalance of under 0.2 electron followed the gradient poorly.", "At Zr, a coarser mesh of k-points may change the gradient by up to a quarter, or by 0.04 × 10²¹ V/m² where it is small."]}, "run_times": {"this_property": ["r²SCAN single point with electric field gradients, 2 runs (10 atoms): 6 s (1,600 k-points) and 11 s (15×15×15 k-mesh) on 16 vCPUs (AMD EPYC).", "r²SCAN single point (10 atoms, 9×9×9 k-mesh): 15 s on 4 vCPUs (AMD EPYC).", "Together these used 5.5 vCPU-minutes."]}}